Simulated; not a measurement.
{"series": "N(CH3)2* → CH3NCH2* + H* on TaSi₂(10-12)", "what_changes": "the layer that covers the face", "about": "These values are gathered from the members' own records, and the series may have further members that aren't given here. A pair of members is compared in the methods that have both. The methods disagree on it if two put it in opposite orders, each by more than any stated margin, and it's otherwise too close to tell if one is within that margin. Signs are counted likewise. A percentage is null where the mean size is within the margin. Agreement between methods doesn't show that they're right.", "quantities": [{"quantity": "the top above the reactants, in eV", "methods_and_checks": ["Plane-wave PAW DFT. rev-vdW-DF2 made the structures and vibrations, from starts that learned potentials proposed, and r²SCAN+rVV10, optB88-vdW and RPBE are single points on those structures. optB88-vdW is close kin to rev-vdW-DF2, so their agreement shows little. RPBE has no dispersion, so it binds large fragments too weakly, to the slab and to each other. A star marks what is adsorbed. Energies are electronic, with no zero-point energy unless they say so. PET-MAD ran with D3 dispersion. A covered cell keeps its whole layer, and no barrier to getting through that is counted. Against 15 barriers of small molecules on Ru, Rh, Ir and NiAl, derived from measurements (three are those of functionals that match molecular beams, one of them RPBE), the mean absolute error was 0.41 eV (46% of the mean size) in rev-vdW-DF2, 0.50 (55%) in r²SCAN+rVV10, 0.35 (39%) in optB88-vdW and 0.16 (18%) in RPBE. On average rev-vdW-DF2 put the 7 from the gas 0.56 eV (77%) too low, the 5 splittings on the surface 0.29 eV (31%) too low and the 3 recombinations 0.28 eV (22%) too high. In rev-vdW-DF2, 29 differences between them of over 0.2 eV (0.87 on average) were 58% off, and 86% had the right sign. So rev-vdW-DF2 missed our pass mark (0.2 eV and 25%, with differences under 50% off and 85% right in sign). RPBE met it. Trends between faces are barely tested. No measured case had a halogen, a precursor or a large ligand, or was on Mo or a silicide. That check is of clean faces. Among spectators only two values were checked, water's binding among O on Ru and CO's barrier to burning among O on Rh (with 0.44 of a layer, against the measured 0.5), and the mean absolute error was 0.18 eV (20% of the mean size) in rev-vdW-DF2, 0.33 (37%) in r²SCAN+rVV10, 0.18 (21%) in optB88-vdW and 0.27 (30%) in RPBE. These are too few for a pass."], "members": [{"member": "none", "rev-vdW-DF2": 1.52, "r²SCAN+rVV10": 1.64, "optB88-vdW": 1.57, "RPBE": 1.57}, {"member": "Si*, 18 in the cell, or 11.8 a nm²", "rev-vdW-DF2": 1.37, "r²SCAN+rVV10": 1.37, "optB88-vdW": 1.4, "RPBE": 1.61}], "agreement": {"margin": 0.05, "all methods but RPBE": {"on_each_member's_sign": {"agree": 2, "disagree": 0}, "on_each_pair's_order": {"agree": 1, "disagree": 0}}, "all methods": {"on_each_member's_sign": {"agree": 2, "disagree": 0}, "on_each_pair's_order": {"agree": 0, "disagree": 0, "too_close_to_tell": 1}}, "r²SCAN+rVV10 against rev-vdW-DF2": {"on_each_member's_sign": {"agree": 2, "disagree": 0}, "on_each_pair's_order": {"agree": 1, "disagree": 0}, "mean_difference": 0.06, "mean_absolute_difference_as_percent_of_the_mean_size": 4.2, "mean_absolute_difference_in_changes_between_members_as_percent_of_their_mean_size": 80.0}, "optB88-vdW against rev-vdW-DF2": {"on_each_member's_sign": {"agree": 2, "disagree": 0}, "on_each_pair's_order": {"agree": 1, "disagree": 0}, "mean_difference": 0.04, "mean_absolute_difference_as_percent_of_the_mean_size": 2.8, "mean_absolute_difference_in_changes_between_members_as_percent_of_their_mean_size": 13.3}, "RPBE against rev-vdW-DF2": {"on_each_member's_sign": {"agree": 2, "disagree": 0}, "on_each_pair's_order": {"agree": 0, "disagree": 0, "too_close_to_tell": 1}, "mean_difference": 0.145, "mean_absolute_difference_as_percent_of_the_mean_size": 10.0, "mean_absolute_difference_in_changes_between_members_as_percent_of_their_mean_size": 126.7}}}]}